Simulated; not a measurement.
{"formula": "RbK2LaI6", "space_group": "R3", "property": "Bader charges", "method": {"name": "r²SCAN+rVV10, with Bader's analysis of the density", "program": "our DFT code", "known_error": "In our tests on over 100 crystals, our DFT code's and VASP's mean charges of an element differed by 0.01 e in the median, and by about 0.3 e at most, in perchlorates, where our DFT code's match a calculation with all the electrons."}, "notes": ["A Bader charge is not an oxidation state: in a salt it's usually smaller, and in an alloy it also counts how the atoms share the space.", "Our own script averages the atoms' charges, and gives any maximum of the density on a bond between two like atoms of a non-metal or metalloid to those atoms.", "The values leave out spin–orbit coupling.", "The remaining notes are on the crystal's structure and ground state.", "The gap of a halide in r²SCAN+rVV10 is typically 25 to 35% too narrow, by our tests.", "With spin–orbit coupling a gap in r²SCAN+rVV10 is usually too narrow, so it needn't be nearer the real one than the gap without."], "values": {"mean_charges_e": {"Rb": 0.83, "K": 0.84, "La": 1.91, "I": -0.74}, "mean_basin_volumes_Å3": {"Rb": 30.0, "K": 23.1, "La": 23.3, "I": 59.7}}, "structure": {"cell": {"a": 8.718, "c": 22.471}, "sites": [["Rb", "3a", 0, 0, 0], ["K", "3a", 0, 0, 0.2006], ["K", "3a", 0, 0, 0.7182], ["La", "3a", 0, 0, 0.5152], ["I", "9b", 0.0466, 0.3442, 0.1052], ["I", "9b", 0.0578, 0.6833, 0.2707]], "relaxed_in": "r²SCAN+rVV10", "starting_structure": "a calculated one from the Alexandria database"}, "ground_state": {"method": "r²SCAN+rVV10", "program": "our DFT code", "energy_above_hull_meV_per_atom": 66, "magnetic_order": "none"}, "notes_on_the_results": {"notes": ["The basins leave out 7% of the cell, where the density is under 0.001 electrons per bohr³."]}, "run_times": {"this_property": ["Our DFT code, r²SCAN+rVV10 single point with Bader charges (10 atoms, 98 k-points): 79 s on 4 vCPUs (Intel Xeon)."]}}